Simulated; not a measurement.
{"formula": "TlInI2", "space_group": "Amm2", "property": "spin–orbit splittings at the band edges", "method": {"name": "r²SCAN with spin–orbit coupling", "program": "our DFT code", "known_error": "In our tests on 11 semiconductors with no atom heavier than tellurium, r²SCAN's split-off energies were typically 5% under the measured ones (in Carrier and Wei, arXiv:cond-mat/0403409), while its gaps are usually too narrow, and its spin splittings have had only one test against measurement (Sakano et al., arXiv:1205.3005)."}, "notes": ["The bands, and so the gap, were made self-consistent with spin–orbit coupling, with no atom moved.", "Coordinates of k are in the reciprocal axes of the conventional cell.", "The remaining notes are on the crystal's structure and ground state.", "Without spin–orbit coupling, the gap in r²SCAN+rVV10 of a halide of Tl or Pb is typically about 10% too narrow.", "With spin–orbit coupling a gap in r²SCAN+rVV10 is usually too narrow, so it needn't be nearer the real one than the gap without."], "structure": {"cell": {"a": 4.897, "b": 4.741, "c": 12.842}, "sites": [["Tl", "2a", 0, 0, 0], ["In", "2b", 0.5, 0, 0.2032], ["I", "2a", 0, 0, 0.7331], ["I", "2b", 0.5, 0, 0.445]], "relaxed_in": "r²SCAN+rVV10", "starting_structure": "a guess, made by putting other elements into another crystal's structure, and relaxing or resizing it with learned potentials"}, "values": {"r²SCAN_gap_without_the_coupling_eV": 1.79, "r²SCAN_gap_with_the_coupling_eV": 1.37, "valence_top_at": "near k = (0.34, 0, 1)", "conduction_bottom_at": "near k = (0.34, 0, 1)", "valence_spin_splitting_meV": 180, "conduction_spin_splitting_meV": 300}, "ground_state": {"method": "r²SCAN+rVV10", "program": "our DFT code", "energy_above_hull_meV_per_atom": 0, "magnetic_order": "none"}, "notes_on_the_results": {"notes": ["Without the coupling, neither edge is a threefold level that lies clear of the other bands, so no split-off energy is given.", "Spins at the valence edge: the band's two branches lie 176 meV apart. The edge lies 0.187 Å⁻¹ from the zone-boundary point k = (0.5, 0, 1), where time reversal makes them meet, and 216 meV higher than the band there. That is more than the splitting, so the edge has been moved by something else, and no linear coefficient describes it. Close to that point the band's branches part by 2αk, with α of 0.76 eV Å across [0 0 1] and next to nothing along it, which doesn't count as the edge's.", "Spins at the conduction edge: the band's two branches lie 301 meV apart, with their spins along [0 1 0]. The edge is a valley away from the k-points at which time reversal makes them meet, so it has no linear coefficient.", "The remaining notes are on the crystal's structure and ground state.", "An estimate puts this formula's other structure higher. It rests on a stored DFT result in VASP's r²SCAN+rVV10, shifted by a fit to the scale of our DFT code's r²SCAN+rVV10. Only the shift depends on a structure that a learned potential relaxed."]}, "run_times": {"this_property": ["Our DFT code, r²SCAN single point, 2 runs (4 atoms): 7 s (75 k-points) and 10 s (270 k-points) on 4 vCPUs (Intel Xeon).", "Our DFT code, r²SCAN single point with band energies, 2 runs (4 atoms, 75 k-points): 7 s (bands at 28 k-points) and 10 s (bands at 97 k-points) on 4 vCPUs.", "Our DFT code, r²SCAN+SOC single point with band energies (4 atoms, 75 k-points, with a search for the band edges over many further k-points): 11 s on 16 vCPUs (AMD EPYC).", "Together these used 5.2 vCPU-minutes."]}}